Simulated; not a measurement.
{"formula": "Sb2S3", "space_group": "Pnma", "property": "sound speeds, the Debye temperature, and rough estimates of the thermal conductivity", "method": {"name": "Christoffel's equation for sound, starting from the crystal as relaxed in MS2", "program": "VASP 6.6.1", "run_in": "MS2", "by_quantity": ["Debye temperature, longitudinal speed of sound, transverse speed of sound: MS2, from the elastic constants"], "in_general": "The elastic constants, from strained cells in the ground state's own method, give the speeds and the Debye temperature. Cahill's model gives the conductivity of a glass, and Slack's formula a rough one for the crystal, with no scattering calculated and the anharmonicity guessed from Poisson's ratio. In our test on 51 measured crystals, with r²SCAN's elastic constants, Slack's was typically off by a factor of 2.6, either way. The ground state's own program gives the stresses. Our own scripts fit the elastic constants to them, and apply the published formulas."}, "caution": "Some of these results are doubtful; see the notes after them.", "structure": {"cell": {"a": 11.692, "b": 3.835, "c": 11.209}, "sites": [["Sb", "4c", 0.0306, 0.25, 0.173], ["Sb", "4c", 0.3537, 0.25, 0.9663], ["S", "4c", 0.0467, 0.25, 0.6236], ["S", "4c", 0.2028, 0.25, 0.3101], ["S", "4c", 0.375, 0.25, 0.5593]], "relaxed_in": "MS2", "starting_structure": "a measured one from the Crystallography Open Database"}, "values": {"longitudinal_sound_speed_of_a_polycrystal_in_km/s": 3.19, "shear_sound_speed_of_a_polycrystal_in_km/s": 1.9, "Debye_mean_of_the_sound_speeds_in_km/s": 1.99, "highest_sound_speed_in_any_direction_in_km/s": 4.62, "lowest_sound_speed_in_any_direction_in_km/s": 1.37, "acoustic_impedance_of_a_polycrystal_in_MRayl": 14.3, "Debye_temperature_from_the_elastic_constants_in_K": 203, "least_lattice_thermal_conductivity_at_300_K_by_Cahill's_model_in_W/(m_K)": 0.44, "lattice_thermal_conductivity_at_300_K_by_Slack's_formula_in_W/(m_K)": 1.3}, "notes_on_the_results": {"notes": ["Sound, from the elastic constants by VASP's MS2: in a polycrystal 3.19 km/s lengthwise and 1.90 in shear, from a bulk modulus of 24.1 GPa, a shear modulus of 16.1 GPa and a density of 4.49 g/cm³. Its acoustic impedance is 14.3 MRayl.", "The three waves' speeds in km/s are 2.31, 1.88 and 1.37 along a; 4.62, 2.58 and 1.37 along b; 3.06, 2.58 and 1.88 along c. Over all directions they range from 1.37 to 4.62.", "Debye temperature: 203 K, from a mean speed of 1.99 km/s, which is over the single crystal's directions and weights the slowest waves most.", "Cahill's model gives 0.44 W/(m K) at 300 K for the conductivity that its lattice would have as a glass, which is roughly the least that it could have.", "Slack's formula gives 1.3 W/(m K) at 300 K, for 20 atoms in the primitive cell and a Grüneisen parameter of 1.39, which is only guessed from Poisson's ratio, 0.23. No scattering of phonons was calculated.", "Its strongest bonds join up in one direction at most, so the forces between its chains, molecules, ions or lone atoms set most of its speeds. Vibrations, which are left out, would soften those forces. MS2 has no long-range dispersion forces, so any speed that rests on contacts between neutral layers, chains or molecules is unsure."], "on_the_method": {"caveats": ["Its strongest bonds join up in one direction at most, so the forces between its chains, molecules, ions or lone atoms set most of its speeds. Vibrations, which are left out, would soften those forces. MS2 has no long-range dispersion forces, so any speed that rests on contacts between neutral layers, chains or molecules is unsure."]}}, "run_times": {"this_calculation": ["The learned potential PET-OMat, finite-difference Hessian to precondition DFT's relaxation, 7 runs (20 atoms): 9 to 10 s each on 4 vCPUs (Intel Xeon), summing to 69 s.", "VASP, MS2 relaxation in a fixed cell for the elastic constants, 7 runs (20 atoms, 40 k-points): from 15 min (5 steps) to 47 min (10 steps) on 16 vCPUs, summing to 3.8 h.", "Together these used 60 vCPU-hours."]}}